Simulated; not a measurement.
{"formula": "Y2Zn2Al", "space_group": "Immm", "property": "plasma frequency and Fermi velocity", "method": {"name": "r²SCAN", "program": "The DFT code and BoltzTraP2 26.3.1", "known_error": "In our tests on 28 metals, its plasma frequencies missed the measured ones by 13% in the median and were mostly too high, most of all in the magnets Fe and FeSn, at 1.7 and 2.6 times the measured."}, "notes": ["BoltzTraP2 interpolated the bands from 2189 irreducible k-points. The sums over the Fermi surface are at 300 K, without spin–orbit coupling. The plasma frequency is Drude's, unscreened. All electrons are taken to have one mean free path λ, which isn't calculated. Correlations that make electrons heavier are left out."], "values": {"plasma_frequency_eV": 4.05, "rms_fermi_velocity_1e5_m_per_s": 4.24, "resistivity_times_mean_free_path_1e-16_ohm_m2": 13.9, "lowest_plasma_frequency_eV": 2.86, "highest_plasma_frequency_eV": 4.76, "resistivity_times_mean_free_path_along_best_axis_1e-16_ohm_m2": 9.59, "resistivity_times_mean_free_path_along_worst_axis_1e-16_ohm_m2": 26.4}, "structure": {"cell": {"a": 4.251, "b": 5.531, "c": 9.102}, "sites": [["Y", "4i", 0, 0, 0.2949], ["Zn", "4g", 0, 0.2714, 0], ["Al", "2b", 0, 0.5, 0.5]], "relaxed_in": "r²SCAN", "starting_structure": "a calculated one from the Alexandria database"}, "ground_state": {"method": "r²SCAN", "program": "dft", "energy_above_hull_meV_per_atom": 34, "magnetic_order": "none"}, "notes_on_the_results": {"notes": ["The plasma frequency is 4.76 eV along a, 4.29 along b and 2.86 along c, with a root mean square of 4.05. On their own k-mesh, these sums have 0.75 states per eV and atom at the Fermi level.", "The resistivity times λ is 9.59 × 10⁻¹⁶ Ω m² along a, 13.6 along b and 26.4 along c, with a harmonic mean of 13.9."]}, "run_times": {"this_property": ["r²SCAN single point with band energies, 5 runs (5 atoms, 480 k-points): from 16 s (bands at 130 k-points) to 23 s (bands at 320 k-points) on 4 vCPUs (Intel Xeon), summing to 1.7 min.", "r²SCAN single point with band energies, 2 runs (5 atoms, 480 k-points): 9 s (bands at 2,189 k-points) and 13 s (bands at 903 k-points) on 16 vCPUs.", "BoltzTraP2, band interpolation and Boltzmann transport, 4 runs (5 atoms, 5 bands): from 5 s (130 irreducible k-points) to 25 s (2,189 irreducible k-points) on 4 vCPUs, summing to 42 s.", "Together these used 15 vCPU-minutes."]}}